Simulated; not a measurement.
{"formula": "Ba2InRuO6", "space_group": "Fm-3m", "property": "Bader charges", "method": {"name": "r²SCAN, with Bader's analysis of the density", "program": "our DFT code", "known_error": "In our tests on over 100 crystals, our DFT code's and VASP's mean charges of an element differed by 0.01 e in the median, and by about 0.3 e at most, in perchlorates, where our DFT code's match a calculation with all the electrons."}, "notes": ["A Bader charge is not an oxidation state: in a salt it's usually smaller, and in an alloy it also counts how the atoms share the space.", "Our own script averages the atoms' charges, and gives any maximum of the density on a bond between two like atoms of a non-metal or metalloid to those atoms.", "The remaining notes are on the crystal's structure and ground state.", "r²SCAN can choose the wrong magnetic order, or give one to a crystal that really has none."], "caution": "The crystal's structure or ground state is in some doubt; see the notes after the results.", "structure": {"cell": {"a": 8.216}, "sites": [["Ba", "8c", 0.25, 0.25, 0.25], ["In", "4a", 0, 0, 0], ["Ru", "4b", 0.5, 0.5, 0.5], ["O", "24e", 0.2614, 0, 0]], "relaxed_in": "r²SCAN", "starting_structure": "a calculated one from the Alexandria database"}, "values": {"mean_charges_e": {"Ba": 1.59, "In": 2.01, "Ru": 2.12, "O": -1.22}, "mean_basin_volumes_Å3": {"Ba": 21.6, "In": 10.8, "Ru": 9.6, "O": 12.5}}, "ground_state": {"method": "r²SCAN", "program": "our DFT code", "energy_above_hull_meV_per_atom": 0, "magnetic_order": "antiferromagnetic"}, "notes_on_the_results": {"notes": ["The remaining notes are on the crystal's structure and ground state.", "Without a U, the gap in r²SCAN of a compound with moments on an open d shell can be several times too narrow.", "The ground state leaves out spin–orbit coupling, which is strong on Ru, and can change or remove the moments, and with them the order and any gap."]}, "run_times": {"this_property": ["Our DFT code, r²SCAN single point with Bader charges (20 atoms, 150 k-points, spin-polarised): 25 s on 16 vCPUs (AMD EPYC)."]}}